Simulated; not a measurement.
{"formula": "AcH2Br", "space_group": "P-3m1", "property": "band gap", "method": {"name": "HSE06, without phonons or spin–orbit coupling, but for the values that name the coupling", "program": "dft", "known_error": "In our tests on 150 semiconductors to which it gave 1 to 4 eV, HSE06 missed the measured gap by 0.3 eV on average, and was up to about 1 eV too narrow in ionic ones."}, "notes": ["The change that spin–orbit coupling makes to the gap is from HSE06 made self-consistent with it."], "values": {"band_gap_eV": 3.7, "gap_type": "indirect", "valence_top_at": "A", "conduction_bottom_at": "K", "least_direct_gap_eV": 4.31, "least_direct_gap_at": "Γ", "band_gap_with_spin_orbit_eV": 3.71, "least_direct_gap_with_spin_orbit_eV": 4.23}, "structure": {"cell": {"a": 4.219, "c": 10.735}, "sites": [["Ac", "2d", "1/3", "2/3", 0.1682], ["H", "2c", 0, 0, 0.1456], ["H", "2d", "1/3", "2/3", 0.9344], ["Br", "2d", "1/3", "2/3", 0.6432]], "relaxed_in": "r²SCAN+rVV10", "starting_structure": "a calculated one from the Alexandria database"}, "ground_state": {"method": "r²SCAN+rVV10", "program": "dft", "energy_above_hull_meV_per_atom": 0, "band_gap_eV": 3.23, "band_gap_with_spin_orbit_eV": 3.24, "magnetic_order": "none"}, "run_times": {"this_property": ["HSE06 single point with band energies, 2 runs (8 atoms, 36 k-points): 7 s (bands at 1 k-point) and 10 s (bands at 3 k-points) on 16 vCPUs (AMD EPYC).", "HSE06+SOC single point with band energies (8 atoms, 36 k-points, bands at 1 k-point): 3.6 min on 32 vCPUs (Intel Xeon).", "Together these used 2.0 vCPU-hours."]}}